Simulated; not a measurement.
{"formula": "Fe2Pd6Ga", "space_group": "Fmmm", "property": "plasma frequency and Fermi velocity", "method": {"name": "r²SCAN", "program": "The DFT code and BoltzTraP2 26.3.1", "known_error": "In our tests on 28 metals, its plasma frequencies missed the measured ones by 13% in the median and were mostly too high, most of all in the magnets Fe and FeSn, at 1.7 and 2.6 times the measured."}, "notes": ["BoltzTraP2 interpolated the bands from 790 irreducible k-points. The sums over the Fermi surface are at 300 K, without spin–orbit coupling. The plasma frequency is Drude's, unscreened. All electrons are taken to have one mean free path λ, which isn't calculated. Correlations that make electrons heavier are left out.", "These are the figures of the magnetic order that is given, and can change much with that order.", "The remaining notes are on the crystal's structure and ground state.", "r²SCAN puts the magnetic metals Cr, Fe and Co too low in energy beside many of their compounds, so one that has been made can seem unstable, most of all where that element is among its competing phases.", "r²SCAN can give a metal moments that are too large, or that the real one lacks, and can choose the wrong order."], "caution": "The crystal's structure or ground state is in some doubt; see the notes after the results.", "structure": {"cell": {"a": 4.141, "b": 10.053, "c": 12.447}, "sites": [["Fe", "8i", 0, 0, 0.333], ["Pd", "8h", 0, 0.3472, 0], ["Pd", "16m", 0, 0.1529, 0.167], ["Ga", "4a", 0, 0, 0]], "relaxed_in": "r²SCAN", "starting_structure": "a calculated one from the Alexandria database"}, "values": {"plasma_frequency_eV": 5.12, "rms_fermi_velocity_1e5_m_per_s": 5.46, "resistivity_times_mean_free_path_1e-16_ohm_m2": 13.1, "lowest_plasma_frequency_eV": 4.96, "highest_plasma_frequency_eV": 5.32, "resistivity_times_mean_free_path_along_best_axis_1e-16_ohm_m2": 12.0, "resistivity_times_mean_free_path_along_worst_axis_1e-16_ohm_m2": 14.7, "spin_polarisation_of_current_percent": 64}, "ground_state": {"method": "r²SCAN", "program": "dft", "energy_above_hull_meV_per_atom": 25, "magnetic_order": "ferromagnetic", "kind_of_order_is_decided_in_this_method": false}, "notes_on_the_results": {"notes": ["The plasma frequency is 5.32 eV along b, 5.08 along a and 4.96 along c, with a root mean square of 5.12.", "The resistivity times λ is 12.0 × 10⁻¹⁶ Ω m² along b, 13.0 along a and 14.7 along c, with a harmonic mean of 13.1.", "The mean plasma frequency is 4.63 eV for the majority spin and 2.18 eV for the minority spin, which add in squares. In these sums the two spins have 0.13 and 0.36 states per eV and atom, with root-mean-square velocities of 9.65 and 2.70 × 10⁵ m/s. With one relaxation time, the current's spin polarisation is 64%, in favour of the majority spin.", "The remaining notes are on the crystal's structure and ground state.", "The magnetic order is undecided, since the lowest states are too close to rank with confidence."]}, "run_times": {"this_property": ["r²SCAN single point with band energies, 6 runs (9 atoms, 648 k-points, spin-polarised): from 17 s (bands at 121 k-points) to 39 s (bands at 320 k-points) on 16 vCPUs (AMD EPYC), summing to 2.6 min.", "BoltzTraP2, band interpolation and Boltzmann transport, 3 runs (9 atoms, 13 bands): from 33 s (121 irreducible k-points) to 44 s (790 irreducible k-points) on 4 vCPUs (AMD EPYC), summing to 1.9 min.", "Together these used 50 vCPU-minutes."]}}